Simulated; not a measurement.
{"formula": "C14H24Br3CoN4", "space_group": "P-1", "property": "band gap under pressure", "method": {"name": "r²SCAN+rVV10, from cells of slightly less and more volume with the shape and atoms relaxed, at 0 K", "program": "dft", "known_error": "In our tests of r²SCAN on nine mostly stiff crystals without moments, the gap's dE/d ln V was on average 1.0 eV from the measured one and its dE/dP 7 meV per GPa, though a soft crystal's error per GPa can be many times that."}, "notes": ["Its molecules, chains or layers are only weakly bound to one another, so the modulus, and any slope per GPa, is rough."], "caution": "Some of these results are doubtful; see the notes after them.", "structure": {"cell": {"a": 7.298, "b": 7.419, "c": 8.063, "alpha": 83.3, "beta": 83.36, "gamma": 87.25}, "sites": [["N", "2i", 0.0677, 0.8186, 0.8517], ["N", "2i", 0.1852, 0.9412, 0.1487], ["H", "2i", 0.0263, 0.7326, 0.4908], ["H", "2i", 0.0582, 0.5551, 0.6527], ["H", "2i", 0.1673, 0.3708, 0.3979], ["H", "2i", 0.1711, 0.5626, 0.9352], ["H", "2i", 0.2269, 0.0351, 0.524], ["H", "2i", 0.2365, 0.6652, 0.1995], ["H", "2i", 0.2813, 0.6568, 0.7411], ["H", "2i", 0.3922, 0.9017, 0.4079], ["H", "2i", 0.3974, 0.1447, 0.3875], ["H", "2i", 0.4261, 0.8845, 0.8882], ["H", "2i", 0.43, 0.7964, 0.2032], ["H", "2i", 0.4878, 0.6572, 0.9527], ["Co", "1a", 0, 0, 0], ["C", "2i", 0.029, 0.3273, 0.3836], ["C", "2i", 0.0413, 0.19, 0.2624], ["C", "2i", 0.1855, 0.0451, 0.2666], ["C", "2i", 0.2234, 0.6894, 0.8659], ["C", "2i", 0.3086, 0.0272, 0.4021], ["C", "2i", 0.3106, 0.7841, 0.1366], ["C", "2i", 0.3731, 0.7576, 0.9551], ["Br", "1h", 0.5, 0.5, 0.5], ["Br", "2i", 0.1929, 0.2119, 0.8228]], "relaxed_in": "r²SCAN+rVV10", "starting_structure": "a measured one from the Crystallography Open Database"}, "values": {"gap_slope_with_pressure_meV_per_GPa": -21.4, "gap_slope_with_log_volume_eV": 0.3, "least_direct_gap_slope_with_log_volume_eV": -0.29, "hydrostatic_bulk_modulus_GPa": 14.0}, "ground_state": {"method": "r²SCAN+rVV10", "program": "dft", "energy_above_hull_meV_per_atom": 146, "band_gap_eV": 1.71, "magnetic_order": "none"}, "notes_on_the_results": {"notes": ["With 2% less and more volume (steps of 0.02 in ln V), and the shape and atoms relaxed, the pressure changes by +0.31 and −0.25 GPa, which is a bulk modulus of 14.0 GPa. Each 1% of volume changes a by 0.32%, b by 0.31% and c by 0.28%, and the angles too.", "The r²SCAN+rVV10 gap changes by −8 meV when squeezed and by +4 meV when stretched, so dE/d ln V is 0.30 eV and dE/dP is −21.4 meV per GPa. The two sides differ, so that slope is rough.", "The least direct gap changes by +4 meV when squeezed and by −7 meV when stretched, so its dE/d ln V is −0.29 eV and its dE/dP is 20.5 meV per GPa.", "A slope of under 1 eV in the volume is within the method's error, so even its sign is unsure.", "The remaining notes are on the crystal's structure and ground state.", "In our tests on crystals of molecules, so narrow a gap in r²SCAN+rVV10 was typically 40 to 50% narrower than HSE06's."]}, "run_times": {"this_property": ["r²SCAN+rVV10 relaxation in a fixed cell, 9 runs (46 atoms, 96 k-points): from 23 s (4 steps) to 1.9 min (8 steps) on 16 vCPUs, summing to 9.7 min.", "r²SCAN+rVV10 single point with band energies, 3 runs (46 atoms, bands at 45 k-points): from 12 s (3×3×3 k-mesh) to 19 s (24 k-points) on 16 vCPUs (Intel Xeon), summing to 45 s.", "Together these used 2.8 vCPU-hours."]}}